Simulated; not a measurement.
{"formula": "ZnInAsTe", "space_group": "R3m", "property": "second-order optical susceptibility", "method": {"name": "r²SCAN perturbation theory to third order, for the electrons at low frequency with the ions held, on the structure from r²SCAN+rVV10", "program": "The DFT code, with our own scripts for the figures over directions", "known_error": "The error of these figures isn't known, since our tests against measurement counted no such run."}, "notes": ["The response has local fields but no excitons, and keeps r²SCAN's own gap, which is about 0.7 eV on its k-mesh, though a mesh can miss the band edges.", "The values leave out spin–orbit coupling.", "The remaining notes are on the crystal's structure and ground state.", "Without spin–orbit coupling, a narrow gap in r²SCAN+rVV10 of a compound of Sb, Te, Hg or Tl can be too wide as well as too narrow.", "With spin–orbit coupling a gap in r²SCAN+rVV10 is usually too narrow, so it needn't be nearer the real one than the gap without."], "caution": "Some of these results are doubtful; see the notes after them.", "values": {"powder_d_pm_per_V": null, "largest_d_with_pump_and_harmonic_polarised_alike_pm_per_V": null}, "structure": {"cell": {"a": 4.303, "c": 21.095}, "sites": [["Zn", "3a", 0, 0, 0], ["In", "3a", 0, 0, 0.4875], ["As", "3a", 0, 0, 0.1149], ["Te", "3a", 0, 0, 0.6227]], "relaxed_in": "r²SCAN+rVV10", "starting_structure": "a calculated one, made by putting other elements into a structure from the Materials Project or the Crystallography Open Database and relaxing it with the learned potential PET-OMat"}, "ground_state": {"method": "r²SCAN+rVV10", "program": "dft", "energy_above_hull_meV_per_atom": 10, "magnetic_order": "none"}, "notes_on_the_results": {"notes": ["This run failed a check, so its figures are only in these notes, as calculated, and aren't given as values. In r²SCAN+rVV10 the least direct gap is only 0.66 eV, which is too small for us to rely on a response of third order.", "d = χ⁽²⁾/2 in pm/V, with x along a and z along c: d₂₂ = −131, d₃₃ = +125, d₃₁ = −70.8, and symmetry gives the rest.", "Kurtz and Perry's root mean square over orientations, as for a powder, is 117 pm/V. With the pump and its harmonic polarised alike, d reaches 169 pm/V, at θ = 72° from z and φ = −30° from x.", "The electrons' refractive index at low frequency is 3.205 for light polarised across c and 3.164 along it. Miller's ratio, the powder's d over the cube of the mean susceptibility of 9.18, is 0.151 pm/V. The run bounds its own numerical error at 0.11 pm/V in an entry of d."]}, "run_times": {"this_property": ["r²SCAN DFPT Raman tensors and χ⁽²⁾ with their ground state (4 atoms, 6×6×6 k-mesh, 10×10×10 k-mesh for the density and further k-points of its own for the field's response): 5.8 min on 16 vCPUs (AMD EPYC)."]}}